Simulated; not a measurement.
{"formula": "SnO(SO4)", "space_group": "C2/c", "property": "lattice thermal conductivity", "of": {"temperature_K": 300}, "method": {"name": "the phonons' Boltzmann equation with three-phonon, four-phonon and isotope scattering, and wave-like tunnelling between branches, on forces from r²SCAN", "program": "The DFT code, and phono3py 4.13, with our own scripts for the force constants, the four-phonon rates and the isotopes' scattering", "known_error": "In our test of r²SCAN near 300 K on 44 crystals that are bonded in three dimensions, it lay typically 13% above single crystals' measured values and 50% above polycrystals', and one in ten was off by a factor of 2. Our first tests had four-phonon rates from the quartic constants alone. With this record's method, on r²SCAN's or r²SCAN+rVV10's forces from the DFT code, 68 crystals' conductivities near 300 K lay a median of 12% above their measured values, and missed them by a factor of 1.3 on average. Most of those have no molecular ion."}, "notes": ["The crystal is taken as perfectly ordered, and any mixing of its elements on one kind of site, as in a solid solution, would usually lower the conductivity, and greatly if their masses differ widely.", "The conductivity is a mean over directions, for the perfect lattice as it is at 0 K, whether or not that survives to this temperature.", "The force constants were fitted to the forces in 100 randomly displaced supercells, with Born charges found by perturbation theory with r²SCAN.", "The strongest bonds set the cubic forces' share, which says little of a loosely held atom.", "The carriers' medians are weighted by the heat that each mode carries, and that of the free path needn't be the product of the other two. These medians follow whichever modes still carry the heat, so more scattering can raise them.", "The carriers' speed along a direction is only its part that way, and the figures that name no direction are of the mean.", "Branches are counted from the lowest at each wavevector.", "The phonons' mesh has 490 wavevectors, and a listed mode's share of the heat is that of all its equivalent wavevectors together. The modes nearest Γ also stand for the longer waves that the mesh misses, so their shares, and those of the lowest frequencies, depend on the mesh.", "Tunnelling between branches is in the conductivity, and is left out of the shares of the heat and of the medians.", "An element's sites are numbered in the order in which the structure lists them.", "Wavevectors q are in the reciprocal axes of the conventional cell.", "The values leave out spin–orbit coupling.", "The remaining notes are on the crystal's structure and ground state.", "The gap in r²SCAN is typically 20 to 30% too narrow, by our tests."], "values": {"conductivity_W_per_m_K": 3.3, "conductivity_by_axis_W_per_m_K": {"a": 3.1, "b": 2.0, "c": 4.5}, "principal_conductivities_W_per_m_K": [2.0, 3.1, 4.7], "isotopically_pure_conductivity_W_per_m_K": 3.3, "conductivity_in_100_nm_grains_W_per_m_K": 2.7, "conductivity_by_axis_within_one_100_nm_grain_W_per_m_K": {"a": 2.5, "b": 1.7, "c": 3.6}, "frequency_below_which_heat_is_carried_in_100_nm_grains_cm-1": {"50%": 74, "90%": 255}, "percent_of_heat_by_the_lowest_three_branches_in_100_nm_grains": 54, "lattice_thermal_diffusivity_mm2_per_s": 1.6, "isochoric_heat_capacity_MJ_per_m3_K": 2.06, "heat_carriers": {"median_free_path_nm": 14, "median_speed_km_per_s": 2.6, "median_lifetime_ps": 4.8, "percent_of_heat_capacity_that_carries_half_the_heat": 1.8}, "heat_carriers_along_the_best_direction": {"median_speed_km_per_s": 2.5, "median_lifetime_ps": 4.5, "percent_of_heat_capacity_that_carries_half_the_heat": 1.1}, "heat_carriers_along_the_worst_direction": {"median_speed_km_per_s": 1.7, "median_lifetime_ps": 5.2, "percent_of_heat_capacity_that_carries_half_the_heat": 0.87}, "frequency_below_which_heat_is_carried_cm-1": {"50%": 66, "90%": 230}, "percent_of_heat_by_frequency_cm-1": {"0 to 50": 32, "50 to 100": 38, "100 to 150": 12, "150 to 200": 5, "200 to 250": 4, "250 to 300": 2, "300 to 350": 1, "350 to 400": 0, "400 to 450": 1, "over 450": 5}, "percent_of_heat_by_branch": {"1": 20, "2": 30, "3": 8, "4": 14, "5": 4, "6": 3, "7 to 42": 21}, "modes_that_carry_the_most_heat": [{"branch": 4, "at": "q = (0, 0, 1/7)", "equivalent_wavevectors": 2, "frequency_cm-1": 48, "speed_km_per_s": 6.3, "lifetime_ps": 19, "percent_of_heat": 4.0}, {"branch": 2, "at": "q = (0, 0, 1/7)", "equivalent_wavevectors": 2, "frequency_cm-1": 28, "speed_km_per_s": 4.5, "lifetime_ps": 27, "percent_of_heat": 2.8}, {"branch": 2, "at": "q = (1/7, 0, −1/7)", "equivalent_wavevectors": 2, "frequency_cm-1": 25, "speed_km_per_s": 4.2, "lifetime_ps": 26, "percent_of_heat": 2.4}, {"branch": 4, "at": "q = (1/7, 0, −1/7)", "equivalent_wavevectors": 2, "frequency_cm-1": 48, "speed_km_per_s": 6.4, "lifetime_ps": 9.6, "percent_of_heat": 2.1}, {"branch": 3, "at": "q = (0, 1/5, 0)", "equivalent_wavevectors": 2, "frequency_cm-1": 37, "speed_km_per_s": 4.3, "lifetime_ps": 13, "percent_of_heat": 1.6}, {"branch": 3, "at": "q = (1/7, 0, 0)", "equivalent_wavevectors": 2, "frequency_cm-1": 43, "speed_km_per_s": 5.4, "lifetime_ps": 9.5, "percent_of_heat": 1.5}, {"branch": 2, "at": "q = (1/7, 1/5, 0)", "equivalent_wavevectors": 4, "frequency_cm-1": 27, "speed_km_per_s": 2.3, "lifetime_ps": 25, "percent_of_heat": 1.4}, {"branch": 2, "at": "q = (1/7, 0, 1/7)", "equivalent_wavevectors": 2, "frequency_cm-1": 51, "speed_km_per_s": 4.2, "lifetime_ps": 17, "percent_of_heat": 1.2}], "heat_capacity_weighted_anharmonic_linewidth_percent_of_frequency": 2.9, "cubic_forces_at_classical_thermal_displacements_percent_of_harmonic": 13, "four_phonon_percent_of_heat_carrying_phonons_scattering": 14, "tunnelling_percent_of_conductivity": 8}, "structure": {"cell": {"a": 6.978, "b": 8.288, "c": 7.085, "beta": 115.76}, "sites": [["Sn", "4a", 0, 0, 0], ["S", "4e", 0, 0.3361, 0.25], ["O", "4e", 0, 0.9103, 0.25], ["O", "8f", 0.0891, 0.2345, 0.1355], ["O", "8f", 0.1696, 0.4394, 0.4004]], "relaxed_in": "r²SCAN", "starting_structure": "a calculated one from the Alexandria database"}, "ground_state": {"method": "r²SCAN", "program": "dft", "energy_above_hull_meV_per_atom": 24, "magnetic_order": "none"}, "notes_on_the_results": {"notes": ["The isotopes' scattering is by Tamura's formula, with each atom's density of modes from our own sum over 23,809 wavevectors, in place of phono3py's widths.", "The four-phonon rates are our own sum of the golden rule. Beside the quartic constants, their amplitude has the cubic ones in second order, which cancel much of the quartic term where stiff bonds swing.", "Resonances, which the three-phonon rates already count, are subtracted from the four-phonon ones, and a rate that then falls below zero is set to zero.", "The direction of the lowest principal value lies along b.", "The conductivity would be 19% higher without four-phonon scattering, and 1% lower in the relaxation-time approximation.", "Our own correction for the longest sound waves, which phono3py's mesh samples poorly, gives 10% of the conductivity.", "The grains' walls are taken to scatter every phonon. The conductivity in grains includes 0.26 W/(m K) of tunnelling, which was calculated again with the walls' scattering added to the modes' widths. The values by axis within one grain include tunnelling.", "Tunnelling isn't calculated again for the mean values without four-phonon scattering and with one isotope of each element, but is held at 0.26 W/(m K).", "By the fitted force constants, the lowest optical mode at Γ is 41 cm⁻¹, with 92% of its kinetic energy on O (65% on O3 and 22% on O2); and the lowest mode of the waves that double the cell, at q = (1/2, 1/2, 1/2), is 50 cm⁻¹, with 78% of its kinetic energy on O (52% on O3 and 25% on O2) and 18% on Sn. A mode can be low because its atoms are heavy, so these shares needn't show which atom is held most loosely.", "A separate calculation of its harmonic spectrum, by frozen waves, found no imaginary mode at its own wavevectors."]}, "run_times": {"this_property": ["Drawing of randomly displaced supercells: 2 s on 4 vCPUs (AMD EPYC).", "r²SCAN single point, 72 runs: from 7 s (56 atoms, 2×2×2 k-mesh) to 16 s (70 atoms, 12 k-points) on 16 vCPUs, summing to 12 min.", "r²SCAN single point, 32 runs: from 12 s (42 atoms, 4 k-points) to 27 s (42 atoms, 12 k-points) on 4 vCPUs (AMD EPYC), summing to 11 min.", "r²SCAN DFPT permittivity and Born charges with their ground state (14 atoms, 63 k-points, further k-points of its own for the field's response): 14 s on 16 vCPUs (AMD EPYC).", "phono3py and our own script, phonon Boltzmann transport with three-phonon scattering and randomly sampled four-phonon processes, after a fit of force constants to given forces (14 atoms, 490 three-phonon q-points): 12 min on 16 vCPUs (AMD EPYC).", "Together these used 7.1 vCPU-hours."]}}